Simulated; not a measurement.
{"formula": "Co(NH3)3(CN)3", "space_group": "R-3", "property": "effective masses", "method": {"name": "r²SCAN+rVV10 without spin–orbit coupling or phonons, as the bare bands' conductivity masses, averaged over each edge's carriers at 300 K", "program": "The DFT code and BoltzTraP2 26.3.1"}, "notes": ["A carrier's mass is the harmonic mean over directions.", "The distance to the next band is the least at one k-point, among the states within 0.1 eV of the edge.", "A density-of-states mass gives the effective density of states at 300 K, and can lie under the conductivity mass where a band isn't parabolic.", "Values are capped at 50 mₑ. A heavier mass is only rough, and the interpolation's noise can make it far too light.", "Coordinates of k are in the reciprocal axes of the conventional cell.", "The remaining notes are on the crystal's structure and ground state.", "In a crystal of molecules, the gap in r²SCAN+rVV10 was typically 35 to 45% narrower than by G₀W₀ in our tests.", "r²SCAN puts the magnetic metals Cr, Fe and Co too low in energy beside many of their compounds, so this crystal's energy above the hull may be too high."], "caution": "Some of these results are doubtful; see the notes after them.", "structure": {"cell": {"a": 10.746, "c": 10.573}, "sites": [["Co", "3a", 0, 0, 0], ["Co", "3b", 0, 0, 0.5], ["C", "18f", 0.0144, 0.1495, 0.1006], ["N", "18f", 0.0249, 0.1595, 0.6081], ["N", "18f", 0.0249, 0.2424, 0.1646], ["H", "18f", 0.0111, 0.7779, 0.4337], ["H", "18f", 0.0307, 0.8755, 0.3091], ["H", "18f", 0.0983, 0.871, 0.6331]], "relaxed_in": "r²SCAN+rVV10", "starting_structure": "a measured one from the Crystallography Open Database"}, "values": {"electron_mass_mₑ": "over 50", "electron_masses_by_direction_mₑ": {"in the ab plane": "over 50", "along c": 37}, "electron_density_of_states_mass_mₑ": 23, "effective_density_of_conduction_states_at_300_K_per_cm3": 2.7e+21, "conduction_bottom_at": "zone-boundary point k = (0.5, 0.5, 0)", "distance_to_the_next_conduction_band_eV": 0.0, "hole_mass_mₑ": "over 50", "hole_masses_by_direction_mₑ": {"in the ab plane": "over 50", "along c": "over 50"}, "hole_density_of_states_mass_mₑ": "over 50", "valence_top_at": "near k = (0.68, −0.03, 0.07)", "distance_to_the_next_valence_band_eV": 0.0}, "ground_state": {"method": "r²SCAN+rVV10", "program": "dft", "energy_above_hull_meV_per_atom": 64, "magnetic_order": "none"}, "notes_on_the_results": {"notes": ["Electrons, whose edge lies at the zone-boundary point k = (0.5, 0.5, 0): 61 mₑ in the ab plane and 37.0 along c, with a harmonic mean of 50. Their density-of-states mass, with all bands and valleys, is 22.6 mₑ. At the edge's own wavevector, the next band lies 0.06 eV higher. Among the states within 0.1 eV of the edge, that vertical distance falls to zero.", "The valence band comes within 0.02 eV of its top at the zone-boundary point k = (0.5, 0.5, 0) too.", "Holes, whose edge lies at a point near k = (0.68, −0.03, 0.07): 490 mₑ in the ab plane and 230 along c, with a harmonic mean of 350. Their band comes within 0.02 eV of that edge at the zone-boundary point k = (0.5, 0.5, 0), where the gap counts as direct. Their density-of-states mass, with all bands and valleys, is 54 mₑ. At the edge's own wavevector, the next band lies 0.01 eV lower. Among the states within 0.1 eV of the edge, that vertical distance falls to zero.", "The interpolation failed our checks on a uniform k-mesh of 160 points, so these masses are from one of 512, with any finer points near the band edges.", "A check of the slopes at some points suggests that the interpolation makes the holes about 10% too heavy."], "on_the_method": {"known_error": "We have no test on crystals of molecules or on bands as narrow as its electrons' and holes', whose masses depend strongly on the functional, and whose real carriers often hop as small polarons."}}, "run_times": {"this_property": ["r²SCAN+rVV10 single point with band energies, 10 runs (38 atoms, 54 k-points): from 5 s (bands at 1 k-point) to 43 s (bands at 320 k-points) on 16 vCPUs, summing to 3.2 min.", "BoltzTraP2, band interpolation and Boltzmann transport, 2 runs (38 atoms, 7 bands): 3 s (39 irreducible k-points) and 3 s (96 irreducible k-points) on 4 vCPUs (AMD EPYC).", "Together these used 52 vCPU-minutes."]}}